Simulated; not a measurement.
{"formula": "CaMg3GeN4", "space_group": "Cm", "property": "point defect", "of": {"defect": "Ge vacancy"}, "method": {"name": "r²SCAN supercell at one k-point, searched from several starting structures in PBEsol, corrected for its size, and set against HSE06's band edges", "program": "VASP 6.6.1, with our DFT code for the band edges and the permittivity, our DFT code for the search for higher spins, and pydefect 0.10.1 for the correction"}, "notes": ["Charges from +2 to −4 were calculated, in a supercell of 72 atoms whose images lie 10.6 Å apart. There, at one mean-value k-point, away from Γ, VASP relaxed 51 defect structures with PBEsol, and then, with r²SCAN, the best at each charge that the defect held. A relaxation stops, often at its first step in the second functional, once it is predicted to gain under 4 meV more in the first or 8 meV in the second, and that gain is counted. One that runs out of steps may have up to 50 meV left. The size correction (after Kumagai and Oba) uses a static permittivity of 10.5 to 15.8 by axis.", "The remaining notes are on the crystal's structure and ground state.", "The gap in r²SCAN is typically 20 to 30% too narrow, by our tests."], "caution": "Some of these results are doubtful; see the notes after them.", "structure": {"cell": {"a": 11.378, "b": 3.296, "c": 8.249, "beta": 131.99}, "sites": [["Ca", "2a", 0, 0, 0], ["Mg", "2a", 0.1413, 0, 0.7886], ["Mg", "2a", 0.3381, 0, 0.5367], ["Mg", "2a", 0.7895, 0, 0.152], ["Ge", "2a", 0.5856, 0, 0.3785], ["N", "2a", 0.1395, 0, 0.5378], ["N", "2a", 0.3815, 0, 0.1127], ["N", "2a", 0.5566, 0, 0.8377], ["N", "2a", 0.7257, 0, 0.333]], "relaxed_in": "r²SCAN", "starting_structure": "a calculated one, made by putting other elements into a structure from the Materials Project or the Crystallography Open Database and relaxing it with the learned potential PET-OMat"}, "values": {"host_band_gap_eV": 2.32, "stable_charges": null, "transition_levels": [{"charges": "+2/0", "above_valence_band_eV": 0.95, "below_conduction_band_eV": 1.38}, {"charges": "0/-2", "above_valence_band_eV": null, "below_conduction_band_eV": null}, {"charges": "-2/-3", "above_valence_band_eV": null, "below_conduction_band_eV": null}, {"charges": "-3/-4", "above_valence_band_eV": null, "below_conduction_band_eV": null}], "formation_energy_with_fermi_level_at_valence_band_top_eV": {"+2": 2.24, "+1": 3.22, "0": 4.13, "-1": 6.2, "-2": null, "-3": 9.14, "-4": 11.33}, "formation_energy_with_fermi_level_in_mid_gap_eV": 4.13, "growth_for_these_energies": {"chemical_potentials_from_elements_at_0_K_eV": {"Ge": -0.84}, "in_equilibrium_with": ["the phases into which the crystal would decompose, in its place", "solid Mg₃N₂ from the Materials Project", "solid Ca₄GeN₄ from the Materials Project", "solid MgGeN₂ from the Materials Project", "solid Ca₃GeN₃ from OQMD"]}, "unpaired_electrons": {"+2": 0, "0": 0, "-2": 2, "-3": 1, "-4": null}, "capture_of_a_carrier": {"charge_before": 2, "captures": "electron", "zero_phonon_line_eV": 1.34, "relaxation_energy_eV": 0.94, "mean_phonon_energy_meV": 56, "huang_rhys_factor": null, "classical_barrier_to_nonradiative_capture_eV": 0.04, "emission_peak_if_radiative_eV": null, "emission_width_at_300_K_eV": null}}, "ground_state": {"method": "r²SCAN", "program": "our DFT code", "energy_above_hull_meV_per_atom": 47, "magnetic_order": "none"}, "notes_on_the_results": {"notes": ["Aligned by the mean electrostatic potential, HSE06's valence-band top lies 0.59 eV below r²SCAN's, and its conduction-band bottom 0.12 eV above r²SCAN's, whose gap is 1.62 eV with the supercell's settings. Unless it is said below, a deep level stays put while those edges move, so its depth changes by that edge's shift.", "The level (+2/0) takes more than one electron at once, but there the charge +1 lies 0.03 eV higher, so near that a negative U isn't shown.", "At a charge of −4, its 4 nearest N (at first 1.84 to 1.93 Å away) move by 0.2 to 0.7 Å outwards. At a charge of −3, with one unpaired electron and 80% of the atoms' spin on two N, its 4 nearest N (at first 1.84 to 1.93 Å away) move by 0.1 to 0.7 Å outwards. At a charge of 0, one N atom nearby moves 2.1 Å, into the empty site, and then has 2 N at 1.36 Å. At a charge of +2, one N atom nearby moves 2.5 Å, into the empty site, and then has 3 N at 1.33 to 1.41 Å.", "By these energies the crystal can't form from N₂ at 1000 K and 1 bar (−1.03 eV for N), so, of the growths that its competing phases allow, the one that needs the least of that gas is taken, whether or not it is the best. These energies put the crystal 23 meV per atom above its competing phases of other formulas, which is within the functional's error, so it is taken as level with them, which narrows the chemical potentials' range or fixes them.", "Where a closed shell's last filled and first empty orbitals lay close in energy and were at least partly localised, our DFT code relaxed it in r²SCAN both without spin and as a triplet. For the charge of −2, where they lay 0.02 eV apart, the triplet was then relaxed in VASP too, and there it lies 0.58 eV lower than the closed shell, and so takes its place. No state with opposed spins and no net moment was sought.", "At a charge of +2 the defect can capture an electron from the conduction-band bottom, which frees 1.34 eV. The atoms then move, by 7.2 amu^½ Å in mass-weighted distance, and give 0.94 eV to phonons, so the emission peaks at 0.41 eV. Of that relaxation, 0.26 eV is the correction for the cell's size, mostly for the ions' polarisation beyond it. The motion and its forces are only those within the cell. By the forces that set off that motion, the phonons' mean energy is 56 meV, and so the Huang–Rhys factor is 17. That makes the band 0.54 eV wide at half its height in the cold, and 0.60 eV at 300 K. The two states' parabolas cross 0.04 eV up, which is the classical barrier to capture without light. Any error in HSE06's gap passes into these energies. This capture is at the level (+2/+1), 0.98 eV above the valence-band top and 1.34 eV below the conduction-band bottom. That isn't among the levels above, since the state at a charge of +1 seems to miss being stable by 0.03 eV (which isn't settled) where it comes nearest. In that state, with one unpaired electron and 56% of the atoms' spin on one Ge and three N, one N atom nearby moves 2.0 Å, into the empty site, and then has 2 N at 1.33 Å. Stiff modes rule the phonons' mean energy, and far softer ones the atoms' motion, so that Huang–Rhys factor can't be trusted. By these energies so much of what the capture frees goes to phonons that it would hardly give light, so its peak and width are only for information. In our tests in GaN, this method's emission peaks were 0.15 to 0.9 eV too low.", "At a charge of −2 or above, the vacancy's holes can bond the anions around it in many ways. So further starting structures brought those anions together, or moved one towards the empty site. The most promising new structures, if any, were also relaxed in r²SCAN, and count where it finds them clearly lower. A still lower one isn't ruled out. That near the conduction-band bottom, and at so high a charge, (−3/−4) may not lie in the gap at all, given the error of the correction for the cell's size.", "This method gives each carrier all of its band edge's move from r²SCAN to HSE06, or none of it, though a carrier may really take a part. Carriers that several atoms near the defect share are given none, which may leave the calculated state too low at a charge of +1, −2 and −3. So the energy at a charge of −2 turns on that, and isn't settled.", "The state at a charge of −2 came out unstable beside a stable one with an odd electron, from whose structure it wasn't started. So a lower form or spin of it may have been missed, and its energy and levels aren't settled.", "These numbers aren't settled, and are only for information. The charges that came out stable are +2, 0, −3 and −4. With the Fermi level at the valence-band top, the formation energy came out at 7.72 eV at a charge of −2. Counted from the valence-band top, the runs put the level (0/−3) at 1.67 eV.", "The size correction reaches 3.2 eV, so the energy at a charge of −3 and −4 is less sure. Its structure at a charge of −2 isn't described here, and may differ by bonds that are broken or made. At a charge of +2 it has in effect become N on Ge's site beside a vacancy of N. No barrier to that change was calculated, so a plain vacancy may persist, with other levels. Only the nearest neighbours are listed, so longer bonds may be left out.", "Separate calculations, on this crystal or similar ones, suggest that, at a charge of −4, the vacancy may have a lower structure than this search found, in which an atom of another element has left its own site for the empty one. So the values that this is estimated to change most aren't given, and others may be off by some tenths of an eV. The other values and notes are for the structures that were found, which may persist behind a barrier that wasn't calculated.", "The remaining notes are on the crystal's structure and ground state.", "The crystal lies 47 meV per atom above another structure of this formula, one built by analogy with a form of CaMg₃SiN₄, in space group I4_1/a."], "on_the_method": {"known_error": "This sort of defect wasn't checked systematically, but donors' levels deeper than 0.1 eV were 0.4 eV from measured ones on average, and anion vacancies' 0.6 eV; formation energies were 0.5 eV off for Schottky and Frenkel pairs, nearly all in halides, and a like calculation of neutral oxygen vacancies was 0.8 eV off."}}, "run_times": {"this_property": ["Our DFT code, r²SCAN single point (9 atoms, 81 k-points): 13 s on 4 vCPUs (Intel Xeon).", "Our DFT code, HSE06 single point with band energies (9 atoms, 81 k-points, bands at 2 k-points): 62 s on 16 vCPUs (Intel Xeon).", "Our DFT code, r²SCAN single point with band energies (9 atoms, 192 k-points, bands at 4 k-points): 18 s on 4 vCPUs (Intel Xeon).", "Our DFT code, r²SCAN DFPT Γ-point phonons, permittivity and Born charges with their ground state (9 atoms, 144 k-points, further k-points of its own for the field's response): 4.3 min on 4 vCPUs (Intel Xeon Platinum 8259CL).", "pydefect, finite-size charge corrections, 59 runs: 1 to 5 s each on 4 vCPUs, summing to 2.4 min.", "Our DFT code, r²SCAN relaxation of a supercell's atoms, to compare its spins, 2 runs (71 atoms, 1 k-point): 72 s (3 steps) and 3.9 min (spin-polarised, 5 steps) on 4 vCPUs (Intel Xeon).", "Its runs, timed or not, include those on the perfect crystal, and any on an element, but not those behind its hull of competing phases."]}}